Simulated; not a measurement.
{"formula": "Ba2BiFeO5", "space_group": "Cmc2_1", "property": "band gap", "method": {"name": "HSE06, without phonons or spin–orbit coupling, but for the values that name the coupling", "program": "dft", "known_error": "In our tests on 44 magnetic insulators of 3d metals, HSE06 missed the measured gap, mostly an edge of absorption, by 0.7 eV on average, and was usually too wide."}, "notes": ["Whether the gap is direct is judged in the zone of the magnetic cell, which is twice as large as the crystal's primitive cell and folds its bands.", "Excitations within a partly filled d shell can absorb light far below this gap.", "That is with the moments along c, and is only an estimate, since a magnet's band edges may be other states in the two methods.", "The remaining notes are on the crystal's structure and ground state.", "r²SCAN+U can choose the wrong magnetic order, or give one to a crystal that really has none."], "structure": {"cell": {"a": 3.574, "b": 14.567, "c": 12.075}, "sites": [["Ba", "4a", 0, 0.0902, 0], ["Ba", "4a", 0, 0.154, 0.3221], ["Bi", "4a", 0, 0.1973, 0.6031], ["Fe", "4a", 0, 0.4603, 0.2429], ["O", "4a", 0, 0.0099, 0.6876], ["O", "4a", 0, 0.2691, 0.9793], ["O", "4a", 0, 0.3303, 0.2367], ["O", "4a", 0, 0.3342, 0.6517], ["O", "4a", 0, 0.4907, 0.884]], "relaxed_in": "r²SCAN+U (U = 2.5 eV on Fe)", "starting_structure": "a calculated one from the Alexandria database"}, "values": {"band_gap_eV": 3.36, "gap_type": "indirect", "least_direct_gap_eV": 3.49, "band_gap_with_spin_orbit_eV": 3.28, "sizes_of_the_largest_moments_within_atomic_spheres_μB": {"Fe": 3.71, "O": 0.23}}, "ground_state": {"method": "r²SCAN+U", "program": "dft", "energy_above_hull_meV_per_atom": 80, "band_gap_eV": 2.54, "band_gap_with_spin_orbit_eV": 2.46, "magnetic_order": "antiferromagnetic"}, "notes_on_the_results": {"notes": ["The gap with spin–orbit coupling is HSE06's, less the 0.08 eV that the coupling takes from the gap in r²SCAN+U on this structure."]}, "run_times": {"this_property": ["HSE06 single point with band energies (36 atoms, 12 k-points, bands at 7 k-points, spin-polarised): 91 s on 32 vCPUs (AMD EPYC)."]}}